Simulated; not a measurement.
{"material": "NaTa₀.₂₅Nb₀.₇₅O₃/SrZr₀.₂₅Ti₀.₇₅O₃ on NaTa₀.₂₅Nb₀.₇₅O₃(001)", "family": "junctions of perovskite oxides", "design": {"substrate": "NaTa0.25Nb0.75O3", "face": "001", "first": "NaTa0.25Nb0.75O3", "second": "SrZr0.25Ti0.75O3"}, "junction": "NaTa₀.₂₅Nb₀.₇₅O₃/SrZr₀.₂₅Ti₀.₇₅O₃ on NaTa₀.₂₅Nb₀.₇₅O₃(001)", "structure": "perovskite", "substrate": "NaTa₀.₂₅Nb₀.₇₅O₃", "face": "(001)", "method": {"program": "dft", "version": "0.2.0 for most permittivities and relaxations of superlattices", "settings": "PAW at 520 eV. Each layer is relaxed in r²SCAN as a strained bulk crystal. Its band edges are those of a dielectric-dependent hybrid, which is PBE0 with its share of exact exchange set once to the inverse of the layer's electronic permittivity in r²SCAN. r²SCAN adds the shifts from a finer k-mesh and from spin–orbit coupling. The potentials at the atoms of an r²SCAN superlattice line up the two layers, whose middles are held while the interfaces relax, and the barriers are the mean of its two interfaces'."}, "check_against_measurements": {"summary": "The barrier for holes was compared with five measured junctions (Schafranek et al., 2011; Treske et al., 2015; Baniecki et al., 2017; Kim et al., 2019; Hoffmann et al., 2026), which are too few for a verdict. Two of the five are photoemission values that their authors think 0.3 and 0.4 eV too small, and two more junctions were left out since laboratories disagree. Its mean error was 0.58 eV in a value, more than the measured values' mean size of 0.34 eV, and 0.43 eV in a change between two junctions, which beats predicting no change (0.73 eV) only through one of the five. Two barriers calculated as 1.1 eV were measured as 0.16 and 0.30 eV, and one calculated as −0.54 eV as 0.15 eV. HSE06, which hadn't been chosen beforehand, did better on the same five, with 0.37 eV in a value and 0.16 eV in a change. The barrier for electrons did worse than predicting no change, with a mean error of 1.2 eV on six junctions, whose values were derived from valence offsets and gaps, or from tunnelling fits that their authors call underestimates (Kim et al., 2017 and 2019; Cho et al., 2021). Alloys and the gaps are unchecked.", "properties": {"barrier for holes": {"bar": "missed, with too few cases, an error in a change of 0.43 eV, against a bar of 0.35 and 0.73 for predicting no change, and an error in a value of 0.58 eV, against a bar of 0.17", "least_change_taken_as_resolved": "0.75 eV"}}, "failed": {"barrier for electrons": "an error in a change of 0.83 eV, against a bar of 0.13 and 0.27 for predicting no change"}}, "warnings": "An alloy is one small ordered cell, the interfaces are undoped, and the atoms don't vibrate. Whether a layer could be grown, or would relax its strain, separate or take another structure, is untested. Each bulk layer keeps a centre of inversion, so a ferroelectric is calculated unpolarised. The superlattice's free planes can polarise. In five junctions with a titanate, barring their moves in the plane changed the r²SCAN line-up by up to 0.05 eV. Relaxed in the DFT code's r²SCAN, eleven alloys' lattice constants lay from 0.1% below to 0.8% above the interpolated ones, so an alloy's strains can be out by that much. Two B cations in equal amounts are in rock-salt order, whose gap may be far from a random alloy's. The layers share an AO plane at one interface and a BO₂ plane at the other, and the barriers are the mean of the two. Those planes leave no charge even where the cations' valences differ, so any electron gas is left out.", "definitions": "The barrier for electrons is the second layer's conduction edge less the first's, and that for holes is the first's valence edge less the second's. Of the four methods, the last is the result, and the only one that the check against measurements speaks of. The substrate only sets the lattice in the plane. Strain is positive under tension, against a lattice that in an alloy is interpolated linearly between calculated ones.", "barriers_from_the_first_layer_into_the_second_eV": {"r²SCAN": {"electrons": 0.198, "holes": -0.271}, "HSE06": {"electrons": 0.362, "holes": -0.253}, "dielectric-dependent hybrid": {"electrons": 0.325, "holes": -0.223}, "that hybrid with spin–orbit coupling": {"electrons": 0.338, "holes": -0.226}}, "calculated_alignment": "staggered (type II)", "layers": [{"material": "NaTa₀.₂₅Nb₀.₇₅O₃", "is_an_ordered_model_of_an_alloy": true, "strains_along_the_cell_vectors_in_the_plane_percent": [0.0, 0.0], "principal_strains_in_the_plane_percent": [0.0, 0.0], "strain_along_the_growth_percent": 0.15, "mean_bonds_A": {"Ta–O": 1.982, "Nb–O": 1.984}, "mean_B_O_B_angles_degrees": {"in the plane": 156.4, "across the plane": 157.6}, "electronic_permittivity_r2scan": 5.35, "share_of_exact_exchange": 0.187, "orbitals_of_the_edges_r2scan": {"valence": {"O 2p": 0.996}, "conduction": {"O 2p": 0.016, "Ta 5d": 0.036, "Nb 4d": 0.947}}, "gap_eV": {"r²SCAN": 2.57, "HSE06": 3.491, "dielectric-dependent hybrid": 3.697, "that hybrid with spin–orbit coupling": 3.685}, "structure_before_relaxing_A": {"symbols": ["O", "O", "O", "O", "O", "O", "O", "O", "O", "O", "O", "O", "Ta", "Nb", "Nb", "Nb", "Na", "Na", "Na", "Na"], "cell": [[5.492, 0.0, 0.0], [0.0, 5.492, 0.0], [0.0, 0.0, 7.766]], "positions": [[1.2357, 1.5103, -0.194172], [3.9817, 1.2357, 0.194172], [1.5103, 4.2563, -0.194172], [4.2563, 3.9817, 0.194172], [0.27457, 0.0, 1.9415], [2.47143, 2.746, 1.9415], [1.2357, 1.5103, 4.077172], [3.9817, 1.2357, 3.688828], [1.5103, 4.2563, 4.077172], [4.2563, 3.9817, 3.688828], [-0.27457, 0.0, 5.8245], [3.02057, 2.746, 5.8245], [0.0, 0.0, 0.0], [2.746, 2.746, 0.0], [0.0, 0.0, 3.883], [2.746, 2.746, 3.883], [2.746, 0.0, 1.9415], [0.0, 2.746, 1.9415], [2.746, 0.0, 5.8245], [0.0, 2.746, 5.8245]]}, "structure_after_relaxing_A": {"symbols": ["O", "O", "O", "O", "O", "O", "O", "O", "O", "O", "O", "O", "Ta", "Nb", "Nb", "Nb", "Na", "Na", "Na", "Na"], "cell": [[5.492, 0.0, 0.0], [0.0, 5.492, 0.0], [-6.3e-05, 0.000449, 7.777301]], "positions": [[1.160922, 1.581713, 7.503079], [3.909074, 1.163399, 0.273659], [1.582863, 4.32905, 7.503642], [4.331015, 3.910736, 0.274221], [0.37732, 0.07767, 1.943273], [2.368537, 2.823442, 1.944356], [1.157918, 1.585793, 4.161665], [3.904032, 1.160327, 3.615971], [1.587905, 4.332122, 4.16133], [4.334019, 3.906656, 3.615636], [5.114616, -0.077221, 5.834028], [3.123399, 2.669007, 5.832945], [0.0, 0.0, 0.0], [2.746, 2.746, 0.0], [-3.2e-05, 0.000225, 3.88865], [2.745968, 2.746225, 3.88865], [2.764129, -0.136751, 1.947051], [-0.018768, 2.611097, 1.947301], [2.727808, 0.1372, 5.83025], [0.018704, 2.881352, 5.83]]}}, {"material": "SrZr₀.₂₅Ti₀.₇₅O₃", "is_an_ordered_model_of_an_alloy": true, "strains_along_the_cell_vectors_in_the_plane_percent": [-1.86, -1.86], "principal_strains_in_the_plane_percent": [-1.86, -1.86], "strain_along_the_growth_percent": 1.9, "mean_bonds_A": {"Zr–O": 2.064, "Ti–O": 1.957}, "mean_B_O_B_angles_degrees": {"in the plane": 163.3, "across the plane": 180.0}, "electronic_permittivity_r2scan": 5.22, "share_of_exact_exchange": 0.191, "orbitals_of_the_edges_r2scan": {"valence": {"O 2p": 0.995}, "conduction": {"Ti 3d": 0.999}}, "gap_eV": {"r²SCAN": 2.497, "HSE06": 3.6, "dielectric-dependent hybrid": 3.799, "that hybrid with spin–orbit coupling": 3.797}, "structure_before_relaxing_A": {"symbols": ["O", "O", "O", "O", "O", "O", "O", "O", "O", "O", "O", "O", "Zr", "Ti", "Ti", "Ti", "Sr", "Sr", "Sr", "Sr"], "cell": [[5.492, 0.0, 0.0], [0.0, 5.492, 0.0], [0.0, 0.0, 8.003581]], "positions": [[1.2357, 1.5103, -0.200088], [3.9817, 1.2357, 0.200088], [1.5103, 4.2563, -0.200088], [4.2563, 3.9817, 0.200088], [0.274602, 0.0, 2.000895], [2.471398, 2.746, 2.000895], [1.2357, 1.5103, 4.201879], [3.9817, 1.2357, 3.801703], [1.5103, 4.2563, 4.201879], [4.2563, 3.9817, 3.801703], [-0.274602, 0.0, 6.002686], [3.020602, 2.746, 6.002686], [0.0, 0.0, 0.0], [2.746, 2.746, 0.0], [0.0, 0.0, 4.001791], [2.746, 2.746, 4.001791], [2.746, 0.0, 2.000895], [0.0, 2.746, 2.000895], [2.746, 0.0, 6.002686], [0.0, 2.746, 6.002686]]}, "structure_after_relaxing_A": {"symbols": ["O", "O", "O", "O", "O", "O", "O", "O", "O", "O", "O", "O", "Zr", "Ti", "Ti", "Ti", "Sr", "Sr", "Sr", "Sr"], "cell": [[5.492, 0.0, 0.0], [0.0, 5.492, 0.0], [8e-06, -8e-06, 8.064697]], "positions": [[1.116977, 1.72373, 8.064645], [3.768261, 1.116968, 3.6e-05], [1.723747, 4.375024, 8.064661], [4.375031, 3.768261, 5.2e-05], [7e-05, 6e-06, 2.083902], [2.745934, 2.745998, 2.039198], [1.475424, 1.271323, 4.032405], [4.220675, 1.475413, 4.032296], [1.271333, 4.016578, 4.032401], [4.016584, 4.220669, 4.032292], [5.491938, -1.4e-05, 5.980795], [2.746074, 2.745994, 6.025499], [0.0, -0.0, 0.0], [2.746, 2.746, 0.0], [4e-06, -4e-06, 4.032348], [2.746004, 2.745996, 4.032348], [2.745982, -8e-06, 2.092751], [3.1e-05, 2.745996, 2.092751], [2.746026, 0.0, 5.971946], [-2.3e-05, 2.745996, 5.971946]]}}], "superlattice": {"thicknesses_A": {"NaTa₀.₂₅Nb₀.₇₅O₃": 21.4, "SrZr₀.₂₅Ti₀.₇₅O₃": 26.2}, "atoms_held": [1, 3, 6, 8, 11, 14, 17, 20, 23, 26, 29, 31, 34, 36, 39, 42, 45, 48, 51, 53, 56, 59, 63, 66, 70, 73, 76, 79, 82, 85, 89, 92, 95, 98, 102, 105, 108, 111, 115, 118], "structure_before_relaxing_A": {"symbols": ["O", "O", "O", "O", "O", "O", "O", "O", "O", "O", "O", "O", "O", "O", "O", "O", "O", "O", "O", "O", "O", "O", "O", "O", "O", "O", "O", "O", "O", "O", "O", "O", "O", "Ta", "Ta", "Ta", "Nb", "Nb", "Nb", "Nb", "Nb", "Nb", "Nb", "Nb", "Na", "Na", "Na", "Na", "Na", "Na", "Na", "Na", "Na", "Na", "Na", "O", "O", "O", "O", "O", "O", "O", "O", "O", "O", "O", "O", "O", "O", "O", "O", "O", "O", "O", "O", "O", "O", "O", "O", "O", "O", "O", "O", "O", "O", "O", "O", "O", "O", "O", "O", "O", "O", "O", "Zr", "Zr", "Zr", "Ti", "Ti", "Ti", "Ti", "Ti", "Ti", "Ti", "Ti", "Ti", "Ti", "Sr", "Sr", "Sr", "Sr", "Sr", "Sr", "Sr", "Sr", "Sr", "Sr", "Sr", "Sr", "Sr"], "cell": [[5.492, 0.0, 0.0], [0.0, 5.492, 0.0], [-0.000147, 0.001209, 47.597843]], "positions": [[1.160838, 1.582473, 47.323621], [1.160922, 1.581713, 7.503079], [1.160859, 1.582162, 15.28038], [3.909011, 1.163848, 8.05096], [3.908948, 1.164297, 15.828261], [1.582779, 4.32981, 47.324184], [1.582863, 4.32905, 7.503642], [1.5828, 4.329499, 15.280943], [4.330952, 3.911185, 8.051522], [4.330889, 3.911634, 15.828823], [0.37732, 0.07767, 1.943273], [0.377257, 0.078119, 9.720574], [0.377194, 0.078568, 17.497875], [2.368537, 2.823442, 1.944356], [2.368474, 2.823891, 9.721657], [2.368411, 2.82434, 17.498958], [1.157918, 1.585793, 4.161665], [1.157855, 1.586242, 11.938966], [1.157792, 1.586691, 19.716267], [3.904032, 1.160327, 3.615971], [3.903969, 1.160776, 11.393272], [3.903906, 1.161225, 19.170573], [1.587905, 4.332122, 4.16133], [1.587842, 4.332571, 11.938631], [1.587779, 4.33302, 19.715932], [4.334019, 3.906656, 3.615636], [4.333956, 3.907105, 11.392937], [4.333893, 3.907554, 19.170238], [5.114616, 5.414779, 5.834028], [5.114553, 5.415228, 13.611329], [3.123399, 2.669007, 5.832945], [3.123336, 2.669456, 13.610246], [3.123273, 2.669905, 21.387547], [0.0, -0.0, 0.0], [5.491937, 0.000449, 7.777301], [5.491874, 0.000898, 15.554602], [2.745937, 2.746449, 7.777301], [2.745874, 2.746898, 15.554602], [5.491968, 0.000225, 3.88865], [5.491905, 0.000674, 11.665951], [5.491842, 0.001123, 19.443252], [2.745968, 2.746225, 3.88865], [2.745905, 2.746674, 11.665951], [2.745842, 2.747123, 19.443252], [2.764129, 5.355249, 1.947051], [2.764066, 5.355698, 9.724352], [2.764003, 5.356147, 17.501653], [5.473232, 2.611097, 1.947301], [5.473169, 2.611546, 9.724602], [5.473106, 2.611995, 17.501903], [2.727808, 0.1372, 5.83025], [2.727745, 0.137649, 13.607551], [0.018704, 2.881352, 5.83], [0.018641, 2.881801, 13.607301], [0.018578, 2.88225, 21.384602], [1.116798, 1.724971, 23.4037], [1.116806, 1.724963, 31.468397], [1.116814, 1.724955, 39.533094], [3.76809, 1.118201, 23.403788], [3.768098, 1.118193, 31.468485], [3.768106, 1.118185, 39.533182], [3.768261, 1.116968, 3.6e-05], [1.723568, 4.376265, 23.403716], [1.723576, 4.376257, 31.468413], [1.723584, 4.376249, 39.53311], [4.37486, 3.769494, 23.403804], [4.374868, 3.769486, 31.468501], [4.374876, 3.769478, 39.533198], [4.375031, 3.768261, 5.2e-05], [5.491899, 0.001239, 25.487654], [-9.3e-05, 0.001231, 33.552351], [-8.5e-05, 0.001223, 41.617048], [2.745763, 2.747231, 25.44295], [2.745771, 2.747223, 33.507647], [2.745779, 2.747215, 41.572344], [1.475253, 1.272556, 27.436157], [1.475261, 1.272548, 35.500854], [1.475269, 1.27254, 43.565551], [4.220504, 1.476646, 27.436048], [4.220512, 1.476638, 35.500745], [4.22052, 1.47663, 43.565442], [1.271162, 4.017811, 27.436153], [1.27117, 4.017803, 35.50085], [1.271178, 4.017795, 43.565547], [4.016413, 4.221902, 27.436044], [4.016421, 4.221894, 35.500741], [4.016429, 4.221886, 43.565438], [5.491759, 0.001227, 21.31985], [5.491767, 0.001219, 29.384547], [5.491775, 0.001211, 37.449244], [5.491783, 0.001203, 45.513941], [2.745903, 2.747227, 29.429251], [2.745911, 2.747219, 37.493948], [2.745919, 2.747211, 45.558645], [5.491829, 0.001233, 23.403752], [5.491837, 0.001225, 31.468449], [5.491845, 0.001217, 39.533146], [2.745829, 2.747233, 23.403752], [2.745837, 2.747225, 31.468449], [2.745845, 2.747217, 39.533146], [2.746, 2.746, 0.0], [5.491833, 0.001229, 27.4361], [5.491841, 0.001221, 35.500797], [5.491849, 0.001213, 43.565494], [2.745833, 2.747229, 27.4361], [2.745841, 2.747221, 35.500797], [2.745849, 2.747213, 43.565494], [2.745811, 0.001225, 25.496503], [2.745819, 0.001217, 33.5612], [2.745827, 0.001209, 41.625897], [5.49186, 2.747229, 25.496503], [5.491868, 2.747221, 33.5612], [-0.000124, 2.747213, 41.625897], [2.745847, 0.001241, 21.311001], [2.745855, 0.001233, 29.375698], [2.745863, 0.001225, 37.440395], [2.745871, 0.001217, 45.505092], [5.491806, 2.747229, 29.375698], [5.491814, 2.747221, 37.440395], [5.491822, 2.747213, 45.505092]]}, "structure_after_relaxing_A": {"symbols": ["O", "O", "O", "O", "O", "O", "O", "O", "O", "O", "O", "O", "O", "O", "O", "O", "O", "O", "O", "O", "O", "O", "O", "O", "O", "O", "O", "O", "O", "O", "O", "O", "O", "Ta", "Ta", "Ta", "Nb", "Nb", "Nb", "Nb", "Nb", "Nb", "Nb", "Nb", "Na", "Na", "Na", "Na", "Na", "Na", "Na", "Na", "Na", "Na", "Na", "O", "O", "O", "O", "O", "O", "O", "O", "O", "O", "O", "O", "O", "O", "O", "O", "O", "O", "O", "O", "O", "O", "O", "O", "O", "O", "O", "O", "O", "O", "O", "O", "O", "O", "O", "O", "O", "O", "O", "Zr", "Zr", "Zr", "Ti", "Ti", "Ti", "Ti", "Ti", "Ti", "Ti", "Ti", "Ti", "Ti", "Sr", "Sr", "Sr", "Sr", "Sr", "Sr", "Sr", "Sr", "Sr", "Sr", "Sr", "Sr", "Sr"], "cell": [[5.492, 0.0, 0.0], [0.0, 5.492, 0.0], [-0.000147, 0.001209, 47.597843]], "positions": [[1.223677, 1.520605, 47.367314], [1.160922, 1.581713, 7.503079], [1.143376, 1.592924, 15.254015], [3.909011, 1.163848, 8.05096], [3.88572, 1.139518, 15.79086], [1.527104, 4.248206, 47.364886], [1.582863, 4.32905, 7.503642], [1.577338, 4.332391, 15.317095], [4.330952, 3.911185, 8.051522], [4.337421, 3.907198, 15.831412], [0.268413, 0.023055, 1.920291], [0.377257, 0.078119, 9.720574], [0.349281, 0.166244, 17.481875], [2.486776, 2.763403, 1.899453], [2.368474, 2.823891, 9.721657], [2.400148, 2.744205, 17.489174], [1.119454, 1.576206, 4.10525], [1.157855, 1.586242, 11.938966], [1.155358, 1.624639, 19.751889], [3.837889, 1.067639, 3.648834], [3.903969, 1.160776, 11.393272], [3.87982, 1.124281, 19.292671], [1.616161, 4.326111, 4.099244], [1.587842, 4.332571, 11.938631], [1.681158, 4.428977, 19.542023], [4.401052, 3.817594, 3.64133], [4.333956, 3.907105, 11.392937], [4.392152, 3.873785, 19.132123], [5.126908, 5.388599, 5.829312], [5.114553, 5.415228, 13.611329], [3.094004, 2.649788, 5.820864], [3.123336, 2.669456, 13.610246], [3.018389, 2.831986, 21.39055], [-0.006197, 0.000345, 0.003551], [5.491937, 0.000449, 7.777301], [5.510419, 0.047155, 15.523614], [2.745937, 2.746449, 7.777301], [2.784797, 2.772807, 15.578214], [5.446442, 0.112779, 3.9048], [5.491905, 0.000674, 11.665951], [5.406689, -0.048086, 19.375929], [2.788393, 2.861109, 3.852423], [2.745905, 2.746674, 11.665951], [2.649798, 2.767348, 19.505786], [2.692559, 5.505169, 1.846342], [2.764066, 5.355698, 9.724352], [2.713626, 5.410054, 17.473494], [5.541131, 2.748823, 1.842815], [5.473169, 2.611546, 9.724602], [5.493139, 2.610461, 17.45715], [2.70811, 0.185043, 5.811454], [2.727745, 0.137649, 13.607551], [0.033351, 2.925996, 5.816058], [0.018641, 2.881801, 13.607301], [-0.082202, 2.810148, 21.556124], [1.191864, 1.674701, 23.232931], [1.116806, 1.724963, 31.468397], [1.111228, 1.731087, 39.523183], [3.813826, 1.16534, 23.545488], [3.768098, 1.118193, 31.468485], [3.772433, 1.123841, 39.556101], [3.937729, 1.195235, 0.030265], [1.696888, 4.353883, 23.445453], [1.723576, 4.376257, 31.468413], [1.727506, 4.385173, 39.523922], [4.320138, 3.838624, 23.653804], [4.374868, 3.769486, 31.468501], [4.37287, 3.776234, 39.557506], [4.27565, 3.928071, 0.030903], [5.608456, 0.075849, 25.519995], [-9.3e-05, 0.001231, 33.552351], [0.055312, 0.001372, 41.633401], [2.622194, 2.691661, 25.474953], [2.745771, 2.747223, 33.507647], [2.694122, 2.748804, 41.573818], [1.472457, 1.280071, 27.540794], [1.475261, 1.272548, 35.500854], [1.449699, 1.293152, 43.639015], [4.203897, 1.454797, 27.434309], [4.220512, 1.476638, 35.500745], [4.207545, 1.463951, 43.520634], [1.293589, 4.02493, 27.481082], [1.27117, 4.017803, 35.50085], [1.284191, 4.04277, 43.639968], [4.045599, 4.188098, 27.383624], [4.016421, 4.221894, 35.500741], [4.02828, 4.215988, 43.520358], [5.294444, -0.165841, 21.345936], [5.453843, -0.017971, 29.393605], [5.491775, 0.001211, 37.449244], [5.36084, -0.007895, 45.56311], [2.779924, 2.765777, 29.44096], [2.745911, 2.747219, 37.493948], [2.865555, 2.738169, 45.53836], [5.48587, 0.010859, 23.416668], [5.491837, 0.001225, 31.468449], [5.493537, 0.002861, 39.53693], [2.752435, 2.768647, 23.536345], [2.745837, 2.747225, 31.468449], [2.737248, 2.750375, 39.555093], [2.723742, 2.753144, 0.006087], [5.505706, -0.009824, 27.440566], [5.491841, 0.001221, 35.500797], [5.486246, 0.007738, 43.574748], [2.7412, 2.725502, 27.488325], [2.745841, 2.747221, 35.500797], [2.756332, 2.7555, 43.596198], [2.760066, -0.02026, 25.530331], [2.745819, 0.001217, 33.5612], [2.74109, 0.007853, 41.63598], [5.502764, 2.727622, 25.522335], [5.491868, 2.747221, 33.5612], [0.002889, 2.752418, 41.636559], [2.685613, 0.123421, 21.509444], [2.75887, -0.015528, 29.388784], [2.745863, 0.001225, 37.440395], [2.7423, 0.022054, 45.521831], [5.489016, 2.741467, 29.385603], [5.491814, 2.747221, 37.440395], [5.489203, 2.762106, 45.521838]]}}, "run_times": ["r²SCAN relaxation of a strained layer in the DFT code, 4 runs (20 atoms): 21 to 68 s each on 16 vCPUs (AMD EPYC, Intel Xeon).", "r²SCAN bands and permittivity of a strained layer in the DFT code (20 atoms): 84 s on 16 vCPUs (AMD EPYC).", "r²SCAN, HSE06, dielectric-dependent hybrid and spin–orbit levels of a strained layer in the DFT code, 2 runs (20 atoms): 249 to 283 s each on 16 vCPUs (Intel Xeon).", "r²SCAN bands and permittivity of a strained layer in the DFT code (20 atoms): 627 s on 16 vCPUs (Intel Xeon).", "r²SCAN relaxation of the superlattice (120 atoms): 308 s on 16 vCPUs (Intel Xeon)."]}